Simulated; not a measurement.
{"formula": "VNi14Ge", "space_group": "P4/mmm", "property": "relaxed structure and formation energy", "method": {"name": "r²SCAN", "program": "dft", "known_error": "On magnetic metals in our tests, it missed measured formation enthalpies by 0.08 eV per atom and volumes by 2% on average. Its competing phases and elements may have used any of our builds. Put on one zero, their energies agreed within 0.13 meV per atom in nine of ten, but about one magnetic run in fifty ended in another state."}, "notes": ["A learned potential took the relaxation's first steps, and DFT finished it. No distortion of lower symmetry was looked for, except any that an order of spins or orbitals brings, so the crystal may be unstable against one.", "The hull is built from a list of measured and predicted phases of these elements, in the same method. Most of those were relaxed by a learned potential and then loosely by DFT, which in a few left the potential's cell as it was.", "In our tests the cohesive energies of 22 transition metals missed by 0.4 eV per atom on average, and a compound carries its elements' errors in proportion.", "The states at the Fermi level are averaged over about 0.1 eV.", "A label such as Ni1 counts that element's sites, in the structure's order.", "The formation energy is relative to bcc V, ferromagnetic fcc Ni and diamond Ge.", "Our list of phases has no other structure of this formula, so none was compared.", "r²SCAN can give a metal moments that are too large, or that the real one lacks, and can choose the wrong order."], "structure": {"cell": {"a": 4.967, "c": 6.975}, "sites": [["V", "1a", 0, 0, 0], ["Ni", "1b", 0, 0, 0.5], ["Ni", "1d", 0.5, 0.5, 0.5], ["Ni", "2e", 0, 0.5, 0.5], ["Ni", "2f", 0, 0.5, 0], ["Ni", "8r", 0.249, 0.249, 0.2521], ["Ge", "1c", 0.5, 0.5, 0]], "relaxed_in": "r²SCAN", "before_relaxation": {"source": "a calculated one from the Alexandria database", "space_group": "P4/mmm", "cell": {"a": 5.03, "c": 7.015}, "sites": [["V", "1a", 0, 0, 0], ["Ni", "1b", 0, 0, 0.5], ["Ni", "1d", 0.5, 0.5, 0.5], ["Ni", "2e", 0, 0.5, 0.5], ["Ni", "2f", 0, 0.5, 0], ["Ni", "8r", 0.2485, 0.2485, 0.2509], ["Ge", "1c", 0.5, 0.5, 0]]}}, "values": {"formation_energy_eV_per_atom": -0.08, "energy_above_hull_meV_per_atom": 37, "cohesive_energy_eV_per_atom": 4.69, "band_gap_eV": 0.0, "states_at_fermi_level_per_eV_per_atom": 1.18, "unenhanced_sommerfeld_coefficient_mJ_per_K2_per_mol_of_atoms": 2.78, "density_g_per_cm3": 9.12, "volume_Å3_per_atom": 10.76, "magnetic_order": "ferrimagnetic", "kind_of_order_is_decided_in_this_method": true, "net_moment_μB_per_formula_unit": 6.21, "dimensions_of_bonding": 3, "is_polar": false, "nearest_neighbours_Å": {"Ni–Ni": 2.46, "Ni–Ge": 2.48, "V–Ni": 2.48}, "neighbours": {"V": "12 Ni at 2.48 Å [cuboctahedron]", "Ni1, Ni2 and Ni3": "12 Ni at 2.46 to 2.48 Å [cuboctahedron]", "Ni4": "2 V at 2.48 Å, 2 Ge at 2.48 Å and 8 Ni at 2.49 Å [cuboctahedron]", "Ni5": "10 Ni (3 at 2.46, 3 at 2.47 and 4 at 2.49 Å), 1 V at 2.48 Å and 1 Ge at 2.49 Å [cuboctahedron]", "Ge": "12 Ni (4 at 2.48 and 8 at 2.49 Å) [cuboctahedron]"}, "shortest_distances_of_other_pairs_Å": {"V–Ge": 3.51}, "lowest_mixture_of_other_formulas": [{"formula": "Ni", "share_of_atoms": 0.5}, {"formula": "Ni3Ge", "space_group": "Pm-3m", "share_of_atoms": 0.25, "formation_energy_eV_per_atom": -0.244, "structure_is_from": "the Materials Project"}, {"formula": "VNi3", "space_group": "I4/mmm", "share_of_atoms": 0.25, "formation_energy_eV_per_atom": -0.223, "structure_is_from": "the Materials Project"}], "energy_above_that_mixture_meV_per_atom": 37}, "run_times": {"relaxation_and_ground_state": ["The learned potential PET-OMat, first guess at the structure, which DFT may not use (16 atoms): 9 s on 4 vCPUs (AMD EPYC).", "r²SCAN single point (16 atoms, 64 k-points, spin-polarised): 2.1 min on 4 vCPUs (Intel Xeon).", "r²SCAN relaxation, 2 runs (16 atoms, 216 k-points, spin-polarised): 14 s (2 steps) and 31 s (5 steps) on 16 vCPUs (Intel Xeon).", "r²SCAN single point, 29 runs (16 atoms, 256 k-points, light settings): from 38 s to 3.5 min (spin-polarised) on 4 vCPUs (Intel Xeon), summing to 44 min.", "r²SCAN single point, 46 runs (16 atoms, spin-polarised): from 10 s to 2.1 min (both of those: 256 k-points, light settings) on 16 vCPUs, summing to 23 min.", "r²SCAN single point with band energies (16 atoms, 1,210 k-points, bands at 144 k-points, spin-polarised): 40 s on 16 vCPUs (AMD EPYC).", "Together these used 9.6 vCPU-hours."]}}